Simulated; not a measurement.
{"formula": "Zr2BBi", "space_group": "P6_3/mmc", "property": "relaxed structure and formation energy", "method": {"name": "r²SCAN", "program": "our DFT code", "known_error": "On compounds other than oxides and halides in our tests, it missed measured formation enthalpies by 0.06 eV per atom and volumes by 1.6% on average. Its competing phases and elements may have used any of our builds. Put on one zero, their energies agreed within 0.13 meV per atom in nine of ten, but about one magnetic run in fifty ended in another state."}, "notes": ["A learned potential took the relaxation's first steps, and DFT finished it. No distortion of lower symmetry was looked for, except any that an order of spins or orbitals brings, so the crystal may be unstable against one.", "The values with spin–orbit coupling rest on a further run, with no atom moved. All the others leave it out. In our tests on six compounds, our DFT code and VASP differed by 0.01 eV per atom on average in the coupling's effect on the formation energy.", "The hull is built from a list of measured and predicted phases of these elements, in the same method. Most of those were relaxed by a learned potential and then loosely by DFT, which in a few left the potential's cell as it was.", "In our tests the cohesive energies of 22 transition metals missed by 0.4 eV per atom on average, and a compound carries its elements' errors in proportion.", "Without spin–orbit coupling, which lowers free atoms of Tl, Pb, Bi and Po, the cohesive energy is too high.", "The states at the Fermi level are averaged over about 0.1 eV.", "The formation energy is relative to ω-Zr (lower in r²SCAN than its usual form), α-rhombohedral B and rhombohedral Bi.", "Our list of phases has no other structure of this formula, so none was compared."], "structure": {"cell": {"a": 3.559, "c": 14.522}, "sites": [["Zr", "4f", "1/3", "2/3", 0.5872], ["B", "2a", 0, 0, 0], ["Bi", "2c", "1/3", "2/3", 0.25]], "relaxed_in": "r²SCAN", "before_relaxation": {"source": "a calculated one from the Open Quantum Materials Database", "space_group": "P6_3/mmc", "cell": {"a": 3.545, "c": 14.697}, "sites": [["Zr", "4f", "1/3", "2/3", 0.5863], ["B", "2a", 0, 0, 0], ["Bi", "2c", "1/3", "2/3", 0.25]]}}, "values": {"formation_energy_eV_per_atom": -0.636, "energy_above_hull_meV_per_atom": 73, "cohesive_energy_eV_per_atom": 5.6, "band_gap_eV": 0.0, "states_at_fermi_level_per_eV_per_atom": 0.51, "unenhanced_sommerfeld_coefficient_mJ_per_K2_per_mol_of_atoms": 1.21, "density_g_per_cm3": 8.39, "volume_Å3_per_atom": 19.91, "magnetic_order": "none", "formation_energy_with_spin_orbit_eV_per_atom": -0.626, "band_gap_with_spin_orbit_eV": 0.0, "states_at_fermi_level_with_spin_orbit_per_eV_per_atom": 0.51, "dimensions_of_bonding": 3, "is_polar": false, "nearest_neighbours_Å": {"Zr–B": 2.41, "Zr–Bi": 3.13}, "neighbours": {"Zr": "3 B at 2.41 Å, 3 Bi at 3.13 Å and 9 Zr (3 at 3.26 and 6 at 3.56 Å)", "B": "6 Zr at 2.41 Å [BZr₆ octahedron, angles 85 to 95°]", "Bi": "6 Zr at 3.13 Å and 6 Bi at 3.56 Å [anticuboctahedron]"}, "lowest_mixture_of_other_formulas": [{"formula": "Zr5BBi3", "space_group": "P6_3/mcm", "share_of_atoms": 0.75, "formation_energy_eV_per_atom": -0.591, "structure_is_from": "Alexandria"}, {"formula": "ZrB2", "space_group": "P6/mmm", "share_of_atoms": 0.25, "formation_energy_eV_per_atom": -1.063, "structure_is_from": "the Materials Project"}], "energy_above_that_mixture_meV_per_atom": 73}, "notes_on_the_results": {"notes": ["No lower state came from starting with parallel spins."]}, "run_times": {"relaxation_and_ground_state": ["The learned potential PET-MAD, first guess at the structure, which DFT may not use (8 atoms): 11 s on 4 vCPUs (Intel Xeon).", "Our DFT code, r²SCAN single point, 5 runs (8 atoms): from 8 s (98 k-points, spin-polarised) to 19 s (784 k-points) on 4 vCPUs (Intel Xeon), summing to 65 s.", "Our DFT code, r²SCAN relaxation (8 atoms, 363 k-points, 5 steps): 12 s on 4 vCPUs (Intel Xeon).", "Our DFT code, r²SCAN single point with band energies (8 atoms, 363 k-points, bands at 125 k-points): 19 s on 4 vCPUs (Intel Xeon).", "Our DFT code, r²SCAN single point with density of states (8 atoms, 128 k-points, 1,024-point k-mesh for the density of states): 21 s on 4 vCPUs (Intel Xeon).", "Our DFT code, r²SCAN+SOC single point with density of states (8 atoms, 128 k-points, 1,024-point k-mesh for the density of states): 14 s on 16 vCPUs (Intel Xeon).", "Together these used 12 vCPU-minutes."]}}